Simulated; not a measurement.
{"formula": "Rb2PdBr3F", "space_group": "Amm2", "property": "effective masses", "method": {"name": "r²SCAN+rVV10 without spin–orbit coupling or phonons, as the bare bands' conductivity masses, averaged over each edge's carriers at 300 K", "program": "The DFT code and BoltzTraP2 26.3.1"}, "notes": ["A carrier's mass is the harmonic mean over directions.", "The distance to the next band is the least at one k-point, among the states within 0.1 eV of the edge.", "Coordinates of k are in the reciprocal axes of the conventional cell.", "The remaining notes are on the crystal's structure and ground state.", "In our tests on compounds of Rh, Ir, Pd, Pt or Au with oxygen or a halogen, the gap in r²SCAN+rVV10 was typically 30 to 50% narrower than HSE06's, which may itself be too wide."], "caution": "Some of these results are doubtful; see the notes after them.", "structure": {"cell": {"a": 4.163, "b": 9.128, "c": 11.007}, "sites": [["Rb", "4d", 0, 0.2057, 0], ["Pd", "2b", 0.5, 0, 0.2457], ["Br", "2b", 0.5, 0, 0.4632], ["Br", "4e", 0.5, 0.2309, 0.7448], ["F", "2b", 0.5, 0, 0.0594]], "relaxed_in": "r²SCAN+rVV10", "starting_structure": "a calculated one, made by putting other elements into a structure from the Materials Project or the Crystallography Open Database and relaxing it with the learned potential PET-OMat"}, "values": {"electron_mass_mₑ": 0.81, "electron_masses_by_direction_mₑ": {"along b": 0.42, "along c": 0.84, "along a": 8.2}, "electron_density_of_states_mass_mₑ": 1.3, "effective_density_of_conduction_states_at_300_K_per_cm3": 3.9e+19, "conduction_bottom_at": "zone-boundary point k = (0, 0, 1)", "distance_to_the_next_conduction_band_eV": 3.74, "hole_mass_mₑ": 4.0, "hole_masses_by_direction_mₑ": {"along a": 1.5, "along b": 23, "along c": 45}, "hole_density_of_states_mass_mₑ": 5.7, "effective_density_of_valence_states_at_300_K_per_cm3": 3.4e+20, "valence_top_at": "zone-boundary point k = (0, 0, 1)", "distance_to_the_next_valence_band_eV": 0.15}, "ground_state": {"method": "r²SCAN+rVV10", "program": "dft", "energy_above_hull_meV_per_atom": 11, "magnetic_order": "none"}, "notes_on_the_results": {"notes": ["The gap of these bands, 1.37 eV, is well under HSE06's with spin–orbit coupling, 2.49, so their edges may be other states than the real ones, or have other shapes."], "on_the_method": {"known_error": "We have no test on bands as narrow as its holes', whose masses depend strongly on the functional, and whose real carriers often hop as small polarons."}}, "run_times": {"this_property": ["r²SCAN+rVV10 single point with band energies (7 atoms, 48 k-points, bands at 54 k-points): 14 s on 4 vCPUs (Intel Xeon).", "r²SCAN+rVV10 single point with band energies, 4 runs (7 atoms, 48 k-points): from 10 s (bands at 256 k-points) to 33 s (bands at 320 k-points) on 16 vCPUs (Intel Xeon), summing to 76 s.", "BoltzTraP2, band interpolation and Boltzmann transport (7 atoms, 5 bands, 557 irreducible k-points): 5 s on 4 vCPUs (Intel Xeon).", "Together these used 22 vCPU-minutes."]}}